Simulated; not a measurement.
{"formula": "Rb3Mo2Cl9", "space_group": "P6_3/mmc", "property": "phonon spectrum", "method": {"name": "harmonic phonons by finite displacements in r²SCAN+U+rVV10", "program": "The DFT code for the forces and phonopy 4.13 for the interpolation, with our own scripts for the force constants and sums", "known_error": "In our tests of r²SCAN on magnetic insulators, mostly with a U, the highest optical frequency at Γ, without any longitudinal shift, was typically 1% from the measured one and at worst 35% (17 crystals), and the entropy, which lacks the spins' part, up to 22% too low (4)."}, "notes": ["The force constants are from frozen waves at 6 distinct wavevectors, on a superlattice that is at least 14 Å across.", "Its magnetic state has less symmetry than its space group, as has any distortion that comes with it, which can split modes, and where it makes two kinds of one named point, the softer is listed.", "The LO–TO splitting is from Born charges and ε∞ found by perturbation theory with PBEsol+U, on the crystal as relaxed in PBEsol+U, with a U of 4.38 eV on Mo, so the longitudinal modes and the highest frequency are less sure than the rest.", "The sums over the modes are given whether or not the crystal survives to each temperature, and leave out anharmonicity, thermal expansion and the spins' part.", "An instability between the calculated wavevectors could be missed, as could a weak one to a uniform strain.", "The Debye temperature is that of a Debye spectrum with the same mean frequency, and can lie far from the usual one, which rests on the sound waves.", "The dispersion's lines are in the reciprocal axes of the conventional cell, and run from Γ up to the wave that doubles the primitive cell. A point with * is interpolated, which is least sure for the lowest branches, and can make a real mode imaginary. At ζ = 0 the longitudinal modes have their shift for that direction. The moments make some equivalent directions unlike. Each line is only one of those, and its indices don't say which.", "The remaining notes are on the crystal's structure and ground state.", "r²SCAN+U+rVV10 can choose the wrong magnetic order, or give one to a crystal that really has none."], "caution": "The crystal's structure or ground state is in some doubt; see the notes after the results.", "values": {"has_imaginary_modes": false, "highest_frequency_cm-1": 352, "optical_frequencies_at_gamma_cm-1": [20, 20, 28, 28, 38, 38, 40, 42, 53, 53, 53, 53, 58, 58, 58, 58, 59, 60, 62, 67, 67, 68, 68, 68, 69, 70, 70, 75, 81, 81, 85, 91, 92, 109, 110, 122, 124, 124, 124, 124, 124, 139, 139, 145, 145, 151, 151, 151, 151, 157, 158, 158, 159, 159, 162, 168, 168, 202, 202, 202, 202, 243, 255, 257, 257, 258, 258, 286, 286, 314, 314, 320, 320, 323, 323, 328, 329, 329, 348, 348, 351], "frequencies_at_zone_boundary_cm-1": {"A": [11, 11, 11, 11, 27, 27, 35, 35, 35, 35, 45, 45, 55, 55, 58, 58, 58, 58, 59, 59, 60, 60, 62, 62, 70, 70, 70, 70, 78, 78, 81, 81, 87, 87, 87, 87, 110, 110, 123, 123, 124, 124, 124, 124, 142, 142, 142, 142, 151, 151, 151, 151, 159, 159, 159, 159, 162, 162, 168, 168, 202, 202, 202, 202, 255, 255, 257, 257, 257, 257, 286, 286, 316, 316, 316, 316, 327, 327, 327, 327, 347, 347, 350, 350], "M": [26, 34, 35, 38, 43, 44, 48, 49, 53, 53, 54, 55, 55, 59, 60, 62, 62, 62, 62, 68, 69, 70, 70, 71, 71, 73, 75, 77, 80, 80, 90, 94, 95, 96, 99, 100, 103, 105, 117, 122, 125, 128, 129, 131, 133, 135, 140, 143, 143, 145, 147, 150, 152, 152, 154, 157, 159, 159, 159, 162, 202, 202, 205, 205, 239, 241, 257, 258, 269, 269, 277, 277, 313, 318, 319, 322, 323, 325, 328, 335, 336, 338, 340, 352], "L": [32, 32, 35, 35, 46, 46, 46, 46, 54, 54, 54, 54, 58, 58, 58, 58, 63, 63, 68, 68, 69, 69, 71, 71, 72, 72, 75, 75, 81, 81, 88, 88, 100, 100, 100, 100, 101, 101, 120, 120, 126, 126, 131, 131, 133, 133, 140, 140, 144, 144, 149, 149, 152, 152, 156, 156, 158, 158, 161, 161, 202, 202, 205, 205, 240, 240, 257, 257, 269, 269, 277, 277, 315, 315, 320, 320, 326, 326, 328, 328, 336, 336, 348, 348]}, "dispersion_cm-1": {"(ζ, 0, 0)": {"ζ = 0": [0, 0, 0, 20, 20, 28, 28, 38, 38, 40, 42, 53, 53, 53, 55, 58, 58, 58, 59, 59, 60, 62, 67, 67, 68, 68, 68, 69, 70, 75, 81, 81, 84, 85, 91, 96, 109, 110, 122, 123, 124, 124, 124, 124, 139, 140, 145, 145, 151, 151, 151, 151, 157, 158, 158, 159, 161, 162, 168, 169, 202, 202, 202, 202, 243, 255, 257, 257, 258, 259, 286, 286, 314, 314, 320, 320, 323, 323, 328, 329, 346, 348, 348, 351], "ζ = 1/4*": [15, 24, 28, 35, 36, 43, 45, 46, 46, 48, 50, 51, 55, 55, 57, 58, 59, 59, 61, 62, 62, 63, 64, 67, 69, 70, 72, 75, 75, 83, 85, 85, 87, 91, 91, 99, 105, 106, 120, 122, 126, 126, 127, 127, 136, 141, 141, 144, 146, 149, 150, 150, 155, 156, 156, 158, 159, 160, 163, 164, 202, 202, 203, 203, 241, 248, 257, 258, 262, 262, 283, 283, 314, 315, 320, 322, 323, 326, 329, 331, 341, 343, 343, 351], "ζ = 1/2": [26, 34, 35, 38, 43, 44, 48, 49, 53, 53, 54, 55, 55, 59, 60, 62, 62, 62, 62, 68, 69, 70, 70, 71, 71, 73, 75, 77, 80, 80, 90, 94, 95, 96, 99, 100, 103, 105, 117, 122, 125, 128, 129, 131, 133, 135, 140, 143, 143, 145, 147, 150, 152, 152, 154, 157, 159, 159, 159, 162, 202, 202, 205, 205, 239, 241, 257, 258, 269, 269, 277, 277, 313, 318, 319, 322, 323, 325, 328, 335, 336, 338, 340, 352]}, "(ζ, ζ, 0)": {"ζ = 0": [0, 0, 0, 20, 20, 28, 28, 38, 38, 40, 42, 53, 53, 53, 55, 58, 58, 58, 59, 59, 60, 62, 67, 67, 68, 68, 68, 69, 70, 75, 81, 81, 84, 85, 91, 96, 109, 110, 122, 123, 124, 124, 124, 124, 139, 140, 145, 145, 151, 151, 151, 151, 157, 158, 158, 159, 161, 162, 168, 169, 202, 202, 202, 202, 243, 255, 257, 257, 258, 259, 286, 286, 314, 314, 320, 320, 323, 323, 328, 329, 346, 348, 348, 351], "ζ = 1/3*": [32, 34, 44, 45, 47, 49, 50, 50, 54, 54, 54, 54, 57, 57, 63, 65, 66, 68, 68, 69, 69, 70, 71, 71, 71, 71, 74, 74, 78, 78, 92, 92, 93, 96, 96, 101, 101, 102, 120, 122, 122, 131, 133, 133, 134, 138, 139, 139, 144, 147, 147, 148, 154, 154, 154, 154, 156, 157, 157, 159, 201, 201, 206, 206, 239, 239, 256, 258, 271, 272, 274, 274, 315, 315, 322, 322, 323, 329, 330, 334, 337, 337, 337, 348], "ζ = 1/2": [26, 34, 35, 38, 43, 44, 48, 49, 53, 53, 54, 55, 55, 59, 60, 62, 62, 62, 62, 68, 69, 70, 70, 71, 71, 73, 75, 77, 80, 80, 90, 94, 95, 96, 99, 100, 103, 105, 117, 122, 125, 128, 129, 131, 133, 135, 140, 143, 143, 145, 147, 150, 152, 152, 154, 157, 159, 159, 159, 162, 202, 202, 205, 205, 239, 241, 257, 258, 269, 269, 277, 277, 313, 318, 319, 322, 323, 325, 328, 335, 336, 338, 340, 352]}, "(0, 0, ζ)": {"ζ = 0": [0, 0, 0, 20, 20, 28, 28, 38, 38, 40, 42, 53, 53, 53, 55, 58, 58, 58, 59, 59, 60, 62, 67, 67, 68, 68, 68, 70, 70, 75, 81, 81, 85, 85, 91, 92, 109, 110, 122, 123, 124, 124, 124, 124, 139, 139, 145, 145, 151, 151, 151, 151, 158, 158, 159, 159, 162, 164, 168, 169, 202, 202, 202, 202, 254, 255, 257, 257, 258, 258, 286, 286, 314, 314, 320, 320, 323, 323, 329, 329, 345, 348, 348, 351], "ζ = 1/4*": [5, 5, 14, 16, 17, 31, 31, 37, 37, 38, 41, 50, 55, 55, 55, 56, 58, 58, 58, 59, 62, 62, 63, 63, 69, 69, 70, 70, 72, 77, 83, 83, 83, 84, 90, 90, 109, 110, 122, 124, 124, 124, 124, 124, 140, 140, 144, 144, 151, 151, 151, 151, 158, 158, 159, 159, 162, 163, 168, 168, 202, 202, 202, 202, 254, 255, 257, 257, 258, 258, 286, 286, 314, 314, 318, 318, 325, 325, 328, 329, 346, 348, 349, 351], "ζ = 1/2": [11, 11, 11, 11, 27, 27, 35, 35, 35, 35, 45, 45, 55, 55, 58, 58, 58, 58, 59, 59, 60, 60, 62, 62, 70, 70, 70, 70, 78, 78, 81, 81, 87, 87, 87, 87, 110, 110, 123, 123, 124, 124, 124, 124, 142, 142, 142, 142, 151, 151, 151, 151, 159, 159, 159, 159, 162, 162, 168, 168, 202, 202, 202, 202, 255, 255, 257, 257, 257, 257, 286, 286, 316, 316, 316, 316, 327, 327, 327, 327, 347, 347, 350, 350]}}, "density_of_states": {"bin_width_cm-1": 20, "percent_of_modes": [1, 5, 14, 15, 7, 3, 9, 14, 2, 0, 5, 1, 4, 3, 1, 4, 8, 3]}, "mean_frequency_cm-1": 149, "mean_frequency_by_element_cm-1": {"Rb": 60, "Mo": 182, "Cl": 171}, "debye_temperature_of_the_mean_frequency_K": 285, "widest_gap_cm-1": 33, "branch_groups": [{"branches": 38, "range_cm-1": [0, 110], "kinetic_energy_percent": {"Rb": 47, "Cl": 42, "Mo": 11}}, {"branches": 22, "range_cm-1": [117, 169], "kinetic_energy_percent": {"Cl": 87, "Mo": 12}}, {"branches": 4, "range_cm-1": [201, 206], "kinetic_energy_percent": {"Cl": 90, "Mo": 10}}, {"branches": 8, "range_cm-1": [239, 286], "kinetic_energy_percent": {"Cl": 87, "Mo": 12}}, {"branches": 12, "range_cm-1": [313, 352], "kinetic_energy_percent": {"Cl": 70, "Mo": 30}}], "zero_point_energy_meV_per_atom": 27.6, "vibrational_free_energy_meV_per_atom": {"50 K": 26, "100 K": 20, "200 K": -5, "298 K": -41, "600 K": -195, "1000 K": -458}, "vibrational_entropy_J_per_K_mol_atoms": {"50 K": 7.2, "100 K": 16.8, "200 K": 30.6, "298 K": 39.7, "600 K": 56.6, "1000 K": 69.3}, "isochoric_heat_capacity_J_per_K_mol_atoms": {"50 K": 10.5, "100 K": 17.2, "200 K": 22.1, "298 K": 23.5, "600 K": 24.6, "1000 K": 24.8}, "isochoric_specific_heat_at_298_K_J_per_g_K": 0.429, "mean_on_site_force_constant_N_per_m": {"Rb": 20, "Mo": 260, "Cl": 78}, "rms_displacement_along_one_axis_at_298_K_Å": {"Rb": 0.181, "Mo": 0.129, "Cl": 0.164}, "rms_displacement_along_one_axis_at_0_K_Å": {"Rb": 0.06, "Mo": 0.042, "Cl": 0.064}, "rms_displacement_by_axis_at_298_K_Å": {"Rb": {"c": 0.191, "perpendicular to c": 0.177}, "Mo": {"c": 0.142, "perpendicular to c": 0.122}, "Cl": {"c": 0.171, "perpendicular to c": 0.16}}}, "structure": {"cell": {"a": 7.033, "c": 17.808}, "sites": [["Rb", "2b", 0, 0, 0.25], ["Rb", "4f", "1/3", "2/3", 0.0692], ["Mo", "4f", "1/3", "2/3", 0.6617], ["Cl", "6h", 0.5024, 1.0048, 0.25], ["Cl", "12k", 0.1689, 0.3378, 0.5875]], "relaxed_in": "r²SCAN+U+rVV10 (U = 2.7 eV on Mo)", "starting_structure": "a measured one from the Crystallography Open Database"}, "ground_state": {"method": "r²SCAN+U+rVV10", "program": "dft", "energy_above_hull_meV_per_atom": 0, "magnetic_order": "antiferromagnetic"}, "notes_on_the_results": {"notes": ["The optical frequencies at Γ are without the shift of the longitudinal modes, which takes none above the highest.", "The zone's boundary is listed only where a wave doubles the cell. The softest mode there has 44% of its kinetic energy on Cl, 35% on Rb and 21% on Mo, and moves the atoms mostly perpendicular to c.", "The forces are those of its calculated antiferromagnetic order at 0 K.", "The remaining notes are on the crystal's structure and ground state.", "A U works against bonds between atoms of Mo or W, and favours moments in their place. In this crystal, atoms of Mo or W have moments, and their polyhedra share edges or faces. Not all such neighbours really bond. But if these do, their moments, their couplings and the gap may be false, and a form with shorter bonds may be more stable.", "The gap in r²SCAN+U+rVV10 may be too narrow, but a U on Mo or W can also open a gap in a crystal that is really a metal."]}, "run_times": {"this_property": ["r²SCAN+U+rVV10 single point, 110 runs (spin-polarised): from 37 s (56 atoms, 12 k-points) to 2.2 min (112 atoms, 6 k-points) on 16 vCPUs, summing to 2.2 h.", "PBEsol+U single point, 2 runs (56 atoms, spin-polarised): 18 s (8 k-points) and 40 s (30 k-points) on 16 vCPUs (AMD EPYC).", "PBEsol+U relaxation (56 atoms, 8 k-points, spin-polarised, 6 steps): 28 s on 16 vCPUs (AMD EPYC).", "PBEsol+U single point with band energies, 2 runs (56 atoms, 30 k-points, spin-polarised): 91 s (bands at 29 k-points) and 92 s (bands at 28 k-points) on 16 vCPUs (AMD EPYC).", "PBEsol+U DFPT permittivity and Born charges with their ground state (56 atoms, 8 k-points, further k-points of its own for the field's response, spin-polarised): 2.8 min on 16 vCPUs (AMD EPYC).", "phonopy, phonon spectrum and thermal properties from given force constants (28 atoms): 4 s on 4 vCPUs (AMD EPYC).", "phonopy, phonon density of states from given force constants (28 atoms): 3 s on 4 vCPUs (AMD EPYC).", "phonopy, phonon dispersion from given force constants (28 atoms): 2 s on 4 vCPUs (AMD EPYC).", "Together these used 38 vCPU-hours."]}}